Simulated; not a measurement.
{"step": "Al(CH2CHCH2)(CH3)* → Al(CH2CHCH2)* + CH3*", "face": "RhAl(110)", "about": "Part of a network of reactions for the thermal atomic layer deposition of RhAl on itself. The slab was cut from the crystal at rev-vdW-DF2's lattice (a = 2.990 Å), and is 6.4 Å thick, with its lowest 50% of atoms held and Al and Rh outermost. In rev-vdW-DF2 it had the lowest surface energy of 8 endings of 5 low-index faces that aren't polar, each in its smallest cell, at chemical potentials midway between those of the film's equilibria with its two neighbouring solids. In rev-vdW-DF2's tests of this slab with Cl, CO and an adatom, a finer k-mesh than the energies' moved an energy of adsorption by up to 0.04 eV (2.3%), a wider cell (where the site was the same) by 0.009 eV (0.5%), and more held layers by 0.06 eV (3.7%), where the percentages are of those energies' mean size.", "method": "Plane-wave PAW DFT in our DFT code. rev-vdW-DF2 made the structures and vibrations, from starts that learned potentials proposed, and r²SCAN+rVV10, optB88-vdW and RPBE are single points on those structures. optB88-vdW is close kin to rev-vdW-DF2, so their agreement shows little, and RPBE has no dispersion, so it binds large fragments too weakly. A star marks what is adsorbed. Each fragment is alone in its cell on a clean face, where a film that grows is crowded and rough. Energies are electronic, with no zero-point energy unless they say so. The slab is Al32Rh32, with its lowest 32 atoms held, in a cell of 1.01 nm² by 25 Å, with a dipole correction. Its k-mesh is 2×2 shifted for structures and 3×3 for energies, which are extrapolated from a Gaussian smearing of 0.2 eV. Each energy had a search for lower electronic states. rev-vdW-DF2's also tested for a magnet, and the other methods have spin only where it found one. Wavenumbers are with the slab held still, so by the reduced mass the stretch of a bond to one of its atoms is too low, by up to about half where that atom is much the lighter. Reactants and products are each at their lowest found, and apart, from runs that aren't among those timed here. Atoms count as bonded within 1.22 times the sum of their covalent radii plus 0.1 Å, and hollows of different stacking aren't told apart.", "search": "The learned potential PET-MAD began 18 scans and 40 guesses with the bonds half made, and refined the lowest, which it also tried at 24 other places. Another learned potential climbed from 32 copies of the lowest tops. DFT tried 3 of the lowest paths, and a lower one may exist. Moves between sites and conformers are taken to be faster than the step. One calculator jumped between all these structures, which is the likely cause of any warning on its trajectory's energy.", "known_errors": ["Against 15 barriers of small molecules on Ru, Rh, Ir and NiAl, derived from measurements (three are those of functionals that match molecular beams, one of them RPBE), the mean absolute error was 0.41 eV (46% of the mean size) in rev-vdW-DF2, 0.50 (55%) in r²SCAN+rVV10, 0.35 (39%) in optB88-vdW and 0.16 (18%) in RPBE. On average rev-vdW-DF2 put the 7 from the gas 0.56 eV (77%) too low, the 5 splittings on the surface 0.29 eV (31%) too low and the 3 recombinations 0.28 eV (22%) too high. In rev-vdW-DF2, 29 differences between them of over 0.2 eV (0.87 on average) were 58% off, and 86% had the right sign. So rev-vdW-DF2 missed our pass mark (0.2 eV and 25%, with differences under 50% off and 85% right in sign). RPBE met it. Trends between faces are barely tested. No measured case had a halogen, a precursor or a large ligand, or was on Mo or a silicide.", "In all 26 whole reactions that were checked against tabulated enthalpies (of metal halides, carbonyls and RuO₄), all four methods put the way from the gaseous precursor to the film too far uphill, by a mean 1.6 to 1.9 eV a molecule (47% to 57% of the mean size). Their spread doesn't show this error, and how it's shared among the steps is unknown.", "A random 162 steps were searched again on PET-MAD alone, about three times as hard and from another seed. In rev-vdW-DF2 its top was over 0.1 eV lower (about 14% of a typical barrier) in 24, and that much higher in 11. Only 10 of the lower ones were converged saddles that lead to the products, and those were at most 0.5 eV lower.", "As a test of the program alone, VASP made r²SCAN+rVV10 single points on the same structures for 1099 steps of smaller fragments without spin. Its barriers differed from our DFT code's by a mean 0.004 eV (0.6% of their mean size), and by at most 0.03."], "outcome": "The top is a saddle that was converged on DFT's forces, with a negative curvature along its mode. DFT relaxations from its two sides gave the structures before and after it. Those could stop at 0.05 eV/Å, so either may be a shelf and no true minimum.", "top_above_the_reactants_eV": {"rev-vdW-DF2": 0.98, "r²SCAN+rVV10": 1.05, "optB88-vdW": 0.87, "RPBE": 0.79, "range": "0.26 eV, 28% of their mean size (0.18 eV without RPBE)"}, "reaction_energy_eV": {"rev-vdW-DF2": 0.45, "r²SCAN+rVV10": 0.44, "optB88-vdW": 0.43, "RPBE": 0.31, "range": "0.14 eV, 34% of their mean size (0.02 eV without RPBE)", "signs": "agree"}, "rates": {"about": "By transition-state theory, at kT/h over the highest in free energy of the top and the two sides, with no tunnelling, diffusion or count of equivalent paths. Where two fragments meet, a constant is per site, and is to be multiplied by both coverages. The adsorbate's atoms vibrate harmonically on a rigid slab, with imaginary modes and those under 50 cm⁻¹ raised to that, which understates the entropy of what is loosely bound.", "°C": [200, 300, 400], "forward": {"rev-vdW-DF2_zero_point_change_to_the_top_eV": -0.03, "rev-vdW-DF2_prefactor_over_the_top_at_300_°C_per_s": "5.0e+13", "log10_rate_constant_per_s": {"rev-vdW-DF2": [3.6, 5.4, 6.7], "r²SCAN+rVV10": [2.8, 4.7, 6.1], "optB88-vdW": [4.8, 6.4, 7.5], "RPBE": [5.6, 7.1, 8.1], "range": [2.8, 2.4, 2.0], "range_without_RPBE": [2.0, 1.7, 1.4]}}, "backward": {"rev-vdW-DF2_zero_point_change_to_the_top_eV": -0.01, "rev-vdW-DF2_prefactor_over_the_top_at_300_°C_per_s": "1.5e+13", "log10_rate_constant_per_s": {"rev-vdW-DF2": [7.6, 8.6, 9.3], "r²SCAN+rVV10": [6.7, 7.9, 8.7], "optB88-vdW": [8.6, 9.5, 10.0], "RPBE": [8.1, 9.0, 9.7], "range": [1.9, 1.6, 1.3], "range_without_RPBE": [1.9, 1.6, 1.3]}}}, "in_rev-vdW-DF2": {"apart": {"Al(CH2CHCH2)(CH3)*": "Al to 2 Al and 2 Rh; C to 1 Al; C to 1 Rh (×2)", "Al(CH2CHCH2)*": "Al to 2 Al and 2 Rh", "CH3*": "C to 1 Al and 2 Rh"}, "along_the_path": {"before": {"eV_against_the_top_on_the_structures_mesh": -0.92, "parting_Al1–C10_Å": 1.97, "bonded": "Al to 2 Al and 2 Rh; C to 1 Rh"}, "top": {"eV_against_the_top_on_the_structures_mesh": 0.0, "parting_Al1–C10_Å": 2.71, "bonded": "Al to 2 Al and 2 Rh; C to 1 Al"}, "after": {"eV_against_the_top_on_the_structures_mesh": -0.38, "parting_Al1–C10_Å": 3.64, "bonded": "Al to 2 Al and 2 Rh; C to 1 Al and 2 Rh"}}, "at_the_top": {"bonds_to_the_slab_Å": {"Al1–Rh(s)": [2.46, 2.46], "Al1–Al(s)": [2.68, 2.94], "C10–Al(s)": [2.11]}, "own_bonds_Å": {"C2–C5": 1.35, "Al1–C7": 2.0, "C5–C7": 1.48}, "bader_charge_e": 0.41, "bader_charges_e": {"Al1": 1.81, "C2": -0.09, "C5": -0.06, "C7": -0.63, "C10": -0.68}, "work_function_eV": {"clean": 5.05, "with_it": 4.51}, "d_band_centre_of_the_bonded_atoms_when_clean_eV": -1.61, "largest_move_of_a_slab_atom_Å": 0.18, "wavenumbers_cm-1": "144i 45i 19 71 85 99 134 155 176 227 272 372 403 549 568 585 642 694 859 918 967 980 1002 1168 1185 1281 1350 1374 1379 1410 1584 2830 2911 2955 2957 3015 3033 3034 3127", "structure_Å": "Al1 0.00 0.00 1.83; C2 -2.85 1.30 3.19; H3 -3.50 2.15 2.99; H4 -3.32 0.31 3.19; C5 -1.55 1.46 3.48; H6 -1.14 2.48 3.46; C7 -0.56 0.38 3.71; H8 -1.02 -0.54 4.11; H9 0.28 0.68 4.34; C10 2.20 -1.56 2.18; H11 2.20 -2.64 2.36; H12 1.58 -1.14 3.01; H13 3.22 -1.17 2.37; Al(s) -1.86 1.31 -0.03; Al(s) 1.71 -1.21 0.16; Rh(s) -0.95 -1.13 -0.14; Rh(s) 0.75 1.27 -0.14"}}, "run_times": ["a search for a fragment's poses with the learned potential PET-MAD (77 atoms): 590 s on 16 vCPUs (AMD EPYC).", "a search for a step's saddles with the learned potential PET-MAD (77 atoms): 1,047 s on 16 vCPUs (AMD EPYC).", "rev-vdW-DF2 search for a saddle and its ends in our DFT code, with the learned potential PET-MAD choosing the steps, 2 runs (77 atoms): 257 to 663 s each on 16 vCPUs (AMD EPYC, Intel Xeon).", "rev-vdW-DF2 relaxation of a slab in our DFT code (64 atoms): 21 s on 16 vCPUs (AMD EPYC).", "rev-vdW-DF2 single point on a slab in our DFT code, with a search for lower electronic states, 3 runs (64 to 77 atoms): 12 to 260 s each on 16 vCPUs (AMD EPYC, Intel Xeon).", "r²SCAN+rVV10 single point on a slab in our DFT code, with a search for lower electronic states, 2 runs (64 to 77 atoms): 72 to 135 s each on 16 vCPUs (AMD EPYC).", "optB88-vdW single point on a slab in our DFT code, with a search for lower electronic states, 2 runs (64 to 77 atoms): 21 to 34 s each on 16 vCPUs (AMD EPYC).", "RPBE single point on a slab in our DFT code, with a search for lower electronic states, 2 runs (64 to 77 atoms): 18 to 36 s each on 16 vCPUs (AMD EPYC, Intel Xeon).", "searches for saddles and their ends with a learned potential, and not DFT (77 atoms): 24 s on one shared H100.", "rev-vdW-DF2 force constants of an adsorbate by finite differences in our DFT code, 3 runs (77 atoms): 360 to 885 s each on 16 vCPUs (Intel Xeon)."]}